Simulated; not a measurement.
{"material": "amorphous SiO₂/largely crystalline HfO₂ with an oxide layer of 75% La and 25% Lu", "family": "dipole layers between amorphous silica and largely crystalline hafnia", "design": {"dopant": "Lu", "codopant": "La", "share": 75}, "added_cations_1e14_per_cm2": {"La": 5.44, "Lu": 1.81}, "method": "Learned potentials made this structure. NEP89 quenched the two films, and PET-MAD relaxed them, and then, with every mass set to 25 u, melted the middle of the stack at 5000 K, held it at 3200 K for 4.5 ps, cooled it to 1400 K in 9 ps and then to 100 K, and relaxed it. r²SCAN at 500 eV (PAW, Γ point, dipole correction) then relaxed it for up to 12 steps, towards 0.12 eV/Å. Atoms tagged 0 stayed where the potentials put them, and those tagged 2 moved as one body. The undoped stacks' and crystalline oxides' values were calculated beforehand in the DFT code, with the same PAW files. A threshold shift is the vacuum step of a blank, which is the same stack with a layer of HfO₂, less this stack's.", "check_against_measurements": "This method missed its check: for six elements, differences between mean shifts were 0.32 V off, where 0.25 was allowed and predicting no change gives 0.44. That supports a large change's direction, and not its size. The other quantities are unchecked. No measured shift was compared for Lu.", "limits": "There is no silicon channel, gate metal or fixed charge, and the layer was put at the interface by hand. The potentials have no explicit long-range electrostatics. PET-MAD's energies favour large dipoles more than r²SCAN's do, so it probably exaggerates differences between layers. The slab's free faces can set its gap. The melt's height is fixed by an assumed volume for each oxide, which the added thickness mostly repeats.", "note": "This is one small glass. Its step scatters from glass to glass by 0.6 to 1.2 V, depending on the layer, so only the mean of many is a prediction. A state's shares are as the DFT code divides it among the atoms, and another division would give other shares.", "zero_of_the_shifts": "The blank only adds HfO₂ to HfO₂, which should shift nothing, yet its vacuum step lies 0.26 ± 0.05 V from that of the stack with no layer, for an unknown cause. So the zero of these shifts is unsure by about that much, and those from the blank were mostly more negative than the measured ones.", "threshold_shift_of_all_cells_V": {"mean": -0.518, "standard_error": 0.065, "cells": 128, "mean_from_the_stack_with_no_layer": -0.254}, "r2SCAN": {"vacuum_step_hafnia_less_silica_eV": -2.042, "slab_gap_eV": 4.122, "highest_filled_state_shares": {"O": 0.94, "Si": 0.02, "Hf": 0.02, "Lu": 0.01, "La": 0.02}, "lowest_empty_state_shares": {"O": 0.4, "Si": 0.0, "Hf": 0.6, "Lu": 0.0, "La": 0.0}, "threshold_shift_V": 0.352, "largest_force_left_eV_per_angstrom": 0.072, "dopants": {"La": {"effective_coordination_number": 4.77, "oxygen_bond_angstrom": 2.385, "share_of_its_oxygens_on_Si": 0.7, "share_of_its_oxygens_on_Hf": 0.26}, "Lu": {"effective_coordination_number": 4.85, "oxygen_bond_angstrom": 2.17, "share_of_its_oxygens_on_Si": 0.38, "share_of_its_oxygens_on_Hf": 0.5}}, "Si_O_Si_bridges": 40, "oxygens_on_one_Si": 16, "O_O_bonds": 0}, "structure_from_the_learned_potentials": {"cell_angstrom": [10.5, 10.5, 29.0], "elements": "O O O O O O O O O Si O O Si Si O Si Si Si O O O O O O O Si O O O O O Si O O O O O O O O O O Si Si Si O Si O O O Si O O O Si Si O O Si Si Si O Si O Si Si O O Si O Si Si O Hf O O O O O O O Hf Hf O O O Hf Hf O Hf O O O Hf Hf O Hf O O O Hf O O O O O O Hf O O O O Hf O O Hf O Hf Hf O O O O Hf O Hf O O O O O Hf O Hf Hf O Hf Hf O Hf O Hf O O Lu La La La O La O O O O O Lu O O O La O La O O", "tags": "10010001001010111010110111011000110111100011001000000010111011111011000022212112122111212112221111111212121121222111112212211211122222122122212211111111111111111111", "positions_angstrom": [[2.825, 1.502, 10.427], [7.977, 2.748, 6.673], [0.426, 9.484, 7.255], [1.951, 10.218, 12.121], [2.584, 2.646, 5.546], [4.185, 0.449, 6.007], [9.515, 9.741, 5.069], [1.745, 5.834, 9.769], [2.039, 4.202, 7.572], [7.746, 1.691, 7.869], [10.334, 8.889, 11.737], [6.371, 1.012, 7.412], [2.233, 0.556, 9.209], [0.568, 9.525, 5.629], [7.64, 4.47, 12.45], [5.204, 4.658, 9.353], [2.136, 3.655, 13.167], [9.56, 9.828, 8.043], [5.424, 0.49, 9.945], [1.297, 8.131, 5.132], [8.405, 6.175, 9.931], [3.154, 9.731, 9.353], [8.597, 4.931, 5.432], [5.862, 8.818, 15.347], [7.413, 2.149, 9.389], [3.051, 0.9, 11.92], [0.085, 3.268, 6.044], [8.34, 8.098, 14.817], [4.401, 8.178, 17.422], [8.351, 9.051, 7.288], [9.152, 0.88, 7.873], [5.559, 10.349, 6.665], [5.297, 3.971, 13.608], [9.223, 9.362, 9.568], [2.138, 6.81, 7.307], [1.271, 8.771, 14.107], [0.736, 0.209, 9.7], [6.08, 2.498, 11.618], [2.606, 4.124, 14.66], [9.245, 4.48, 8.016], [2.243, 1.184, 7.698], [7.773, 6.522, 7.383], [1.549, 5.983, 11.379], [4.251, 8.541, 15.848], [9.147, 3.828, 6.507], [1.614, 5.299, 5.249], [6.097, 4.086, 12.186], [8.038, 7.598, 5.046], [1.598, 0.23, 5.296], [6.657, 4.666, 8.642], [1.607, 3.85, 6.054], [4.051, 5.562, 8.565], [10.165, 6.702, 6.412], [6.602, 9.758, 5.525], [5.926, 2.007, 10.045], [1.216, 6.734, 5.972], [4.382, 0.176, 12.499], [3.882, 7.25, 14.94], [4.789, 9.568, 9.431], [2.69, 1.112, 6.129], [6.853, 7.526, 14.82], [5.397, 5.021, 10.979], [10.036, 10.189, 10.709], [5.172, 8.417, 10.466], [1.242, 8.8, 12.534], [8.066, 5.465, 8.563], [4.87, 3.053, 9.353], [9.364, 0.856, 11.517], [8.619, 6.443, 6.01], [5.19, 9.317, 7.897], [2.451, 5.576, 8.32], [8.099, 9.102, 5.676], [5.56, 3.975, 22.137], [4.091, 7.476, 23.524], [2.795, 2.228, 23.899], [9.452, 2.319, 19.791], [5.237, 9.225, 23.95], [7.28, 5.779, 20.263], [4.517, 0.444, 18.265], [8.09, 3.977, 21.947], [4.198, 2.527, 19.579], [6.677, 5.725, 22.427], [1.426, 2.228, 22.424], [1.738, 2.139, 20.248], [1.575, 5.732, 20.29], [1.794, 7.504, 18.28], [1.428, 9.227, 22.422], [8.121, 7.632, 19.794], [10.489, 2.225, 23.951], [3.163, 0.421, 19.818], [7.23, 8.076, 18.069], [2.796, 9.23, 23.896], [2.794, 5.731, 23.898], [4.091, 0.475, 23.527], [8.052, 3.911, 19.804], [4.229, 9.066, 19.969], [2.922, 4.058, 19.837], [1.068, 1.804, 16.494], [7.02, 3.766, 18.047], [1.612, 3.916, 18.245], [1.231, 10.311, 15.489], [2.841, 7.477, 21.939], [1.716, 9.178, 20.329], [5.236, 5.724, 23.949], [6.858, 9.311, 20.3], [8.045, 5.728, 23.903], [6.878, 2.176, 20.225], [5.69, 2.173, 18.249], [0.31, 3.978, 22.137], [9.386, 9.319, 20.121], [0.312, 7.478, 22.136], [10.489, 9.227, 23.95], [9.342, 7.477, 23.529], [10.111, 0.525, 14.625], [9.802, 7.292, 18.758], [5.701, 9.301, 18.554], [3.428, 9.916, 15.488], [0.381, 9.123, 18.72], [4.09, 3.974, 23.527], [8.091, 0.477, 21.945], [7.021, 0.493, 18.119], [8.047, 2.229, 23.904], [8.092, 7.476, 21.945], [0.601, 1.954, 18.497], [0.036, 5.515, 16.4], [6.678, 2.227, 22.429], [4.001, 5.66, 19.352], [9.705, 0.416, 18.22], [7.201, 1.059, 14.554], [2.84, 0.477, 21.941], [5.563, 0.477, 22.137], [9.343, 0.475, 23.528], [0.312, 0.477, 22.133], [1.426, 5.728, 22.423], [3.061, 7.387, 19.805], [5.237, 2.226, 23.954], [6.679, 9.226, 22.427], [8.332, 0.561, 19.784], [5.565, 7.476, 22.136], [9.341, 3.976, 23.531], [8.046, 9.229, 23.902], [0.586, 5.803, 18.268], [2.838, 3.977, 21.943], [10.488, 5.727, 23.952], [0.597, 3.637, 15.537], [8.838, 2.257, 13.245], [8.518, 6.717, 11.996], [5.081, 1.501, 14.459], [2.92, 2.216, 12.899], [4.559, 5.033, 15.596], [0.091, 5.914, 11.963], [0.23, 9.194, 16.665], [4.987, 2.793, 16.479], [6.722, 6.131, 15.684], [6.384, 7.24, 13.279], [8.343, 4.939, 16.63], [2.133, 7.52, 11.881], [1.766, 0.274, 18.432], [9.41, 4.698, 18.599], [8.448, 10.122, 15.978], [8.993, 3.431, 15.428], [4.46, 8.243, 12.551], [2.48, 4.813, 12.076], [0.577, 3.301, 13.386]]}, "structure_after_r2SCAN": {"cell_angstrom": [10.5, 10.5, 29.0], "elements": "O O O O O O O O O Si O O Si Si O Si Si Si O O O O O O O Si O O O O O Si O O O O O O O O O O Si Si Si O Si O O O Si O O O Si Si O O Si Si Si O Si O Si Si O O Si O Si Si O Hf O O O O O O O Hf Hf O O O Hf Hf O Hf O O O Hf Hf O Hf O O O Hf O O O O O O Hf O O O O Hf O O Hf O Hf Hf O O O O Hf O Hf O O O O O Hf O Hf Hf O Hf Hf O Hf O Hf O O Lu La La La O La O O O O O Lu O O O La O La O O", "tags": "10010001001010111010110111011000110111100011001000000010111011111011000022212112122111212112221111111212121121222111112212211211122222122122212211111111111111111111", "positions_angstrom": [[2.823, 1.549, 10.401], [7.977, 2.748, 6.673], [0.426, 9.484, 7.255], [2.015, 10.23, 12.095], [2.584, 2.646, 5.546], [4.185, 0.449, 6.007], [9.515, 9.741, 5.069], [1.704, 5.861, 9.737], [2.039, 4.202, 7.572], [7.746, 1.691, 7.869], [10.365, 8.929, 11.728], [6.371, 1.012, 7.412], [2.237, 0.572, 9.206], [0.568, 9.525, 5.629], [7.653, 4.54, 12.417], [5.203, 4.668, 9.34], [2.172, 3.701, 13.086], [9.56, 9.828, 8.043], [5.441, 0.514, 9.935], [1.297, 8.131, 5.132], [8.431, 6.181, 9.917], [3.168, 9.757, 9.371], [8.597, 4.931, 5.432], [5.89, 8.94, 15.266], [7.425, 2.167, 9.383], [3.079, 0.941, 11.881], [0.085, 3.268, 6.044], [8.363, 8.167, 14.718], [4.44, 8.357, 17.36], [8.351, 9.051, 7.288], [9.152, 0.88, 7.873], [5.559, 10.349, 6.665], [5.3, 4.039, 13.547], [9.238, 9.355, 9.565], [2.138, 6.81, 7.307], [1.325, 8.814, 14.074], [0.744, 0.228, 9.701], [6.116, 2.541, 11.608], [2.645, 4.224, 14.557], [9.245, 4.48, 8.016], [2.243, 1.184, 7.698], [7.773, 6.522, 7.383], [1.554, 6.016, 11.343], [4.279, 8.672, 15.776], [9.147, 3.828, 6.507], [1.614, 5.299, 5.249], [6.12, 4.142, 12.14], [8.038, 7.598, 5.046], [1.598, 0.23, 5.296], [6.657, 4.666, 8.642], [1.607, 3.85, 6.054], [4.051, 5.562, 8.565], [10.165, 6.702, 6.412], [6.602, 9.758, 5.525], [5.941, 2.029, 10.039], [1.216, 6.734, 5.972], [4.43, 0.251, 12.44], [3.893, 7.366, 14.909], [4.802, 9.595, 9.424], [2.69, 1.112, 6.129], [6.861, 7.64, 14.741], [5.398, 5.051, 10.955], [10.037, 10.21, 10.692], [5.203, 8.443, 10.446], [1.278, 8.822, 12.503], [8.066, 5.465, 8.563], [4.875, 3.062, 9.354], [9.326, 0.866, 11.471], [8.619, 6.443, 6.01], [5.19, 9.317, 7.897], [2.451, 5.576, 8.32], [8.099, 9.102, 5.676], [5.645, 4.187, 21.978], [4.175, 7.688, 23.365], [2.88, 2.441, 23.74], [9.498, 2.542, 19.601], [5.322, 9.437, 23.791], [7.322, 5.998, 20.121], [4.583, 0.638, 18.141], [8.175, 4.189, 21.788], [4.251, 2.743, 19.424], [6.762, 5.937, 22.269], [1.511, 2.44, 22.265], [1.794, 2.35, 20.09], [1.651, 5.94, 20.132], [1.858, 7.702, 18.122], [1.512, 9.439, 22.263], [8.189, 7.837, 19.637], [10.573, 2.437, 23.792], [3.226, 0.622, 19.667], [7.323, 8.309, 17.911], [2.88, 9.442, 23.738], [2.879, 5.943, 23.739], [4.175, 0.687, 23.368], [8.097, 4.128, 19.646], [4.307, 9.27, 19.849], [2.957, 4.26, 19.671], [1.089, 1.964, 16.349], [7.061, 3.975, 17.912], [1.653, 4.12, 18.059], [1.28, 10.441, 15.348], [2.925, 7.689, 21.781], [1.796, 9.381, 20.176], [5.32, 5.937, 23.79], [6.927, 9.517, 20.151], [8.13, 5.94, 23.744], [6.94, 2.376, 20.084], [5.753, 2.368, 18.118], [0.395, 4.19, 21.979], [9.448, 9.53, 19.987], [0.396, 7.69, 21.978], [10.574, 9.439, 23.791], [9.426, 7.689, 23.371], [10.16, 0.611, 14.486], [9.881, 7.501, 18.651], [5.769, 9.508, 18.423], [3.48, 10.049, 15.389], [0.445, 9.321, 18.591], [4.174, 4.187, 23.369], [8.175, 0.689, 21.786], [7.083, 0.695, 17.965], [8.131, 2.441, 23.745], [8.177, 7.688, 21.786], [0.66, 2.135, 18.328], [0.06, 5.743, 16.256], [6.762, 2.439, 22.27], [4.06, 5.844, 19.189], [9.774, 0.6, 18.094], [7.258, 1.166, 14.46], [2.925, 0.689, 21.782], [5.647, 0.689, 21.978], [9.428, 0.688, 23.369], [0.396, 0.689, 21.974], [1.51, 5.941, 22.265], [3.147, 7.591, 19.625], [5.322, 2.438, 23.795], [6.763, 9.439, 22.268], [8.398, 0.772, 19.626], [5.649, 7.688, 21.977], [9.425, 4.188, 23.372], [8.131, 9.441, 23.743], [0.639, 6.016, 18.102], [2.922, 4.189, 21.784], [10.572, 5.939, 23.793], [0.64, 3.832, 15.442], [8.888, 2.356, 13.143], [8.544, 6.797, 11.953], [5.132, 1.596, 14.351], [2.933, 2.244, 12.873], [4.587, 5.141, 15.509], [0.119, 5.964, 11.988], [0.278, 9.368, 16.551], [5.025, 2.926, 16.365], [6.71, 6.276, 15.634], [6.384, 7.312, 13.218], [8.39, 5.14, 16.501], [2.151, 7.542, 11.836], [1.841, 0.47, 18.281], [9.45, 4.956, 18.484], [8.492, 10.222, 15.852], [9.041, 3.601, 15.346], [4.455, 8.327, 12.501], [2.508, 4.826, 11.97], [0.613, 3.368, 13.312]]}, "run_times": ["melt and quench of 2 cells with the learned potential PET-MAD, 64 runs (164 atoms): 2,238 to 6,788 s each on 4 vCPUs (AMD EPYC, Intel Xeon).", "r²SCAN relaxation, 128 runs (164 atoms): 142 to 1,430 s each on 16 vCPUs (AMD EPYC, Intel Xeon).", "HSE06 single point, 4 runs (164 atoms): 454 to 847 s each on 16 vCPUs (AMD EPYC, Intel Xeon)."]}